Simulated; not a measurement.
{"fragment": "B", "formula": "B", "face": "NbSi₂(10-12)", "about": "Part of a survey of atoms and small clusters of C, B, Si and P, some with N or O, which a precursor or co-reactant might leave in the thermal atomic layer deposition of NbSi2 on itself. The slab was cut from the crystal at rev-vdW-DF2's lattice (a = 4.810, c = 6.607 Å), and is 7.6 Å thick, with its lowest 52% of atoms held and Si outermost. In rev-vdW-DF2 it had the lowest surface energy, by only 1 to 3%, of 24 endings of 6 low-index faces that aren't polar, each in its smallest cell, at chemical potentials midway between those of the film's equilibria with its two neighbouring solids. In rev-vdW-DF2's tests of this slab with Cl, CO and an adatom, a finer k-mesh than the energies' moved an energy of adsorption by up to 0.006 eV (0.5%), a wider cell (where the site was the same) by 0.01 eV (1.0%), and more held layers by 0.03 eV (2.5%), where the percentages are of those energies' mean size.", "method": "Plane-wave PAW DFT. rev-vdW-DF2 made the structures and vibrations, from starts that learned potentials proposed, and r²SCAN+rVV10, optB88-vdW and RPBE are single points on those structures. optB88-vdW is close kin to rev-vdW-DF2, so their agreement shows little, and RPBE has no dispersion, so it binds large fragments too weakly. A star marks what is adsorbed. Each fragment is alone in its cell on a clean face, where a film that grows is crowded and rough. Energies are electronic, with no zero-point energy unless they say so. The slab is Nb27Si60, with its lowest 45 atoms held, in a cell of 1.53 nm² by 20 Å, with a dipole correction. Its k-mesh is 2×2 shifted for structures and 3×3 shifted for energies, which are extrapolated from a Gaussian smearing of 0.2 eV. Each energy had a search for lower electronic states. rev-vdW-DF2's also tested for a magnet, and the other methods have spin only where it found one. Free molecules and solids were relaxed in rev-vdW-DF2 too, in cells and meshes of their own, and each method has one cutoff for them and the slab. Atoms count as bonded within 1.22 times the sum of their covalent radii plus 0.1 Å, and hollows of different stacking aren't told apart. Wavenumbers are with the slab held still, so by the reduced mass the stretch of a bond to one of its atoms is too low, by up to about half where that atom is much the lighter.", "search": "The learned potential PET-MAD relaxed 32 starts, which were made by docking it at random sites. Another learned potential relaxed 48 more starts. DFT relaxed 2 of the proposed structures.", "known_errors": ["Against 9 binding energies of H, O and small molecules on Ru, Rh and Ir, derived from measurements, the mean absolute error was 0.33 eV (29% of the mean size) in rev-vdW-DF2, 0.49 (43%) in r²SCAN+rVV10, 0.33 (29%) in optB88-vdW and 0.29 (25%) in RPBE. In rev-vdW-DF2, all of them were too strong. RPBE's error is mostly that of NH₃ and two alkanes, which it binds too weakly or not at all. In rev-vdW-DF2, 7 differences between them of over 0.2 eV (0.61 on average) were 25% off, and 100% had the right sign. So rev-vdW-DF2 missed our pass mark (0.2 eV and 25%, with differences under 50% off and 85% right in sign). Trends between faces are barely tested. No measured case had a halogen, a precursor or a large ligand, or was on Mo or a compound.", "No measured case had B, Si, P, a bare cluster or a C–C scission, and the error in an energy of formation grows with each atom.", "A random 75 early fragments were searched again, about three times as hard and from another seed. In rev-vdW-DF2 that found a state over 0.1 eV lower (3% of a mean formation energy) in 6 of them, by at most 0.8 eV. The larger ones among them had had about 50 to 65 starts on PET-MAD, where later ones have 112."], "formation_energy_eV": {"reaction": "BH3(g) → B* + 1.5 H2(g)", "rev-vdW-DF2": -1.17, "r²SCAN+rVV10": -1.17, "optB88-vdW": -1.04, "RPBE": -0.95, "range": "0.22 eV, 20% of their mean size (0.13 eV without RPBE)", "signs": "agree"}, "in_rev-vdW-DF2": {"bonded": "B to 3 Nb and 3 Si", "bonds_to_the_slab_Å": {"B1–Si(s)": [1.98, 2.01, 2.02], "B1–Nb(s)": [2.44, 2.57, 2.63]}, "bader_charge_e": -1.73, "work_function_eV": {"clean": 4.98, "with_it": 4.89}, "d_band_centre_of_the_bonded_atoms_when_clean_eV": 0.62, "largest_move_of_a_slab_atom_Å": 0.35, "wavenumbers_cm-1": "364 558 635", "poses_and_their_eV_above_it_on_the_structures_mesh": [["B to 3 Nb and 3 Si", 0.0], ["B to 3 Nb and 3 Si", 0.12]], "structure_Å": "B1 0.00 0.00 -0.27; Si(s) 0.26 -0.15 -2.22; Nb(s) -2.14 -1.24 -1.17; Nb(s) 0.98 2.21 -1.14; Nb(s) 2.33 -0.58 -0.71; Si(s) -1.54 1.28 -0.26; Si(s) 0.11 -1.96 0.18"}, "run_times": ["a search for a fragment's poses with the learned potential PET-MAD (88 atoms): 73 s on 16 vCPUs (AMD EPYC).", "relaxations with a learned potential, and not DFT (88 atoms): 5 s on one shared H100.", "rev-vdW-DF2 relaxation of a slab, 3 runs (87 to 88 atoms): 33 to 68 s each on 16 vCPUs (AMD EPYC, Intel Xeon).", "rev-vdW-DF2 single point on a slab, with a search for lower electronic states, 3 runs (87 to 88 atoms): 21 to 811 s each on 16 vCPUs (AMD EPYC, Intel Xeon).", "r²SCAN+rVV10 single point on a slab, with a search for lower electronic states, 2 runs (87 to 88 atoms): 115 to 180 s each on 16 vCPUs (AMD EPYC).", "optB88-vdW single point on a slab, with a search for lower electronic states, 2 runs (87 to 88 atoms): 32 to 49 s each on 16 vCPUs (AMD EPYC, Intel Xeon).", "RPBE single point on a slab, with a search for lower electronic states, 2 runs (87 to 88 atoms): 27 to 59 s each on 16 vCPUs (AMD EPYC, Intel Xeon).", "rev-vdW-DF2 force constants of an adsorbate by finite differences in the DFT code (88 atoms): 59 s on 16 vCPUs (AMD EPYC)."]}